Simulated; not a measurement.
{"property": "adsorption energy", "adsorbate": "CF", "adsorbate_name": "carbon monofluoride", "adsorbate_formula": "CF", "surface": "bare Ru(0001)", "series": ["Adsorption of CFx on bare Ru(0001), changing the number of F", "Adsorption of CF on the close-packed faces of bare metals, changing the metal", "Adsorption of CF on the metals, nitrides and oxides that meet in selective deposition, changing the surface", "Adsorption of CF on Ru(0001), changing how the surface is ended"], "definition": "The energy of the slab with one adsorbate, less those of the relaxed clean slab and the free adsorbate, so that a negative one means binding. It has no zero-point, thermal or spin–orbit term.", "method": "Plane-wave PAW DFT, with a dipole correction and Gaussian smearing of 0.2 eV, extrapolated to none. r²SCAN+rVV10 relaxed the slabs at a cutoff of 570 eV with a shifted 2×2 mesh, and their energies are single points with a shifted 3×3 mesh. rev-vdW-DF2, vdW-DF2 and RPBE each relaxed the lowest structure and its references again, with no search of its own (so a looser form may be lower in it) and with the slab scaled to its own lattice, at 510 eV (570 for vdW-DF2). The free adsorbate is in a box, at Γ with 0.01 eV of smearing. The DFT code's cutoffs are the middle of a smooth edge, and its single points have its search for lower electronic states. The slab's runs have no spin, and that with the adsorbate was tested for a magnetic state.", "slab": "The slab was cut from the bulk crystal, with 4 atomic layers. The lowest 2 are held at the bulk's places. Its cell has 64 Ru, and one adsorbate on one side, which is 0.99 per nm².", "search": "The learned potential PET-MAD with D3 and another learned potential proposed poses from 208 starts and 24 further moves. DFT took a few steps in 5 trials, and went on to relax 2. The search was for the whole molecule, and didn't look for its reactions, whose products may lie much lower. Starts were put in contact, so a barrier may lie between the gas and a structure here.", "known_errors": "Against 21 measured energies of atoms, CH₃, CO and NO on late transition metals, most at a higher coverage than ours, r²SCAN+rVV10 failed our check. It missed them by 0.55 eV on average (23% of their mean), always binding too strongly, and changes between like cases by 0.14 eV (38%). The other methods' errors in the energies were 20% in rev-vdW-DF2, 8% in vdW-DF2 and 8% in RPBE. For CO and NO alone r²SCAN+rVV10's error was 51%, and it put CO on another site on 4 of 5 metals where it is measured on top. None of those adsorbates had F. Against the RPA on its own structures, on Cu, Ru, Mo and TiN, r²SCAN+rVV10 bound molecules more strongly by 0.42 eV on average (44%, in 38 cases), and atoms and radicals by 0.45 eV (12%, in 17). rev-vdW-DF2 did so by 21% and 13%. In 70 random cases, two searches that were at least as thorough as this one differed by over 0.05 eV in five (by up to 1.2 eV, or about 50%), and in a sixth only one of them found a minimum with the molecule whole. So a lower structure is missed in a few per cent or more. In 25 cases, 1.3 to 2 times the area moved the energy by 0.02 eV on average (1%), and 0.19 at most. On ten metallic faces two more held layers moved CO's and O's energies by 0.06 eV on average (2%), and by 0.13 at most.", "adsorption_energy_eV": {"r²SCAN+rVV10": -5.52, "rev-vdW-DF2": -5.42, "vdW-DF2": -4.55, "RPBE": -4.86}, "agreement": "The 4 functionals agree on the sign. They span 0.97 eV, or 18% of r²SCAN+rVV10's value.", "in_r²SCAN+rVV10": {"geometry": {"about": "A bond here is a distance within 0.4 Å of the sum of two covalent radii, or 0.3 Å with H.", "binding": "Its C is bonded to 3 Ru of the surface, in a hollow with an atom of the next layer beneath it.", "bonds_to_the_surface": {"adsorbate C to surface Ru": {"ang": [2.01, 2.01, 2.01], "bond_index_ICOBI": [0.69, 0.7, 0.69]}}, "height_of_its_lowest_C_over_the_outermost_Ru_ang": 1.23, "its_most_changed_bonds_free_and_adsorbed_ang": {"C–F": [[1.275, 1.334]]}, "largest_move_in_the_slab_but_for_H_ang": {"Ru": 0.11}, "shortest_distance_to_its_periodic_images_ang": 10.79}, "parts_of_the_energy_eV": {"straining_the_slab": 0.2, "straining_the_adsorbate": 0.07, "joining_the_two_in_those_shapes": -5.79}, "rVV10's_term_within_the_whole_eV": -0.18, "bader_charges_e": {"net_on_the_adsorbate's_atoms": -0.54, "at_its_closest_bonds_before_and_after": {"adsorbate C": [0.68, 0.12], "surface Ru": [-0.06, 0.12]}}, "dipole_of_the_free_adsorbate_debye": 0.84, "work_function_clean_and_covered_eV": [5.15, 5.29], "d_band_centre_of_the_clean_site_from_the_fermi_level_eV": {"Ru": -1.59}, "moments_muB": {"free_adsorbate": 1.0, "clean_slab": 0.0, "slab_with_the_adsorbate": 0.0, "of_which_on_the_adsorbate_by_hirshfeld": 0.0}, "vibrations": {"about": "Harmonic and unscaled. The slab is fixed. Modes against the surface are rough, and those under 100 cm⁻¹ aren't listed.", "free_per_cm": [1294], "adsorbed_per_cm": [1112, 465, 461, 366, 150, 150], "change_of_zero_point_energy_on_adsorption_eV": 0.09}, "other_relaxed_structures": [{"binding": "Its C is bonded to 3 Ru of the surface, in a hollow with no atom of the next layer beneath it.", "closest_bonds": ["adsorbate C to surface Ru, 2.01 Å", "adsorbate C to surface Ru, 2.02 Å"], "energy_from_the_same_zero_eV": -5.15}], "structure": {"about": "In Å, from the slab's nearest atom, with z along the outward normal.", "cell_ang": [[10.788, 0.0, 0.0], [-5.394, 9.343, 0.0], [0.0, 0.0, 23.0]], "adsorbate": ["C 0.00 -1.63 1.17", "F 0.00 -1.63 2.50"], "nearest_atoms_of_the_slab": ["Ru 0.00 0.00 0.00", "Ru 1.41 -2.45 -0.01", "Ru -1.41 -2.45 0.00", "Ru 0.01 -1.64 -2.14", "Ru 2.73 -0.05 -0.08", "Ru -2.73 -0.06 -0.08", "Ru 0.00 -4.79 -0.08", "Ru -1.34 0.69 -2.13", "Ru -2.68 -1.64 -2.13", "Ru 1.35 0.69 -2.13"]}}, "as_the_other_functionals_relaxed_it": {"rev-vdW-DF2": {"lattice_longer_by_percent": 0.5, "bond_from_its_C_to_Ru_ang": 2.02}, "vdW-DF2": {"lattice_longer_by_percent": 3.6, "bond_from_its_C_to_Ru_ang": 2.05}, "RPBE": {"lattice_longer_by_percent": 1.4, "bond_from_its_C_to_Ru_ang": 2.03}}, "orbital_levels_from_the_vacuum_eV": {"about": "An empty level within 1.2 eV of the vacuum is left out.", "r²SCAN+rVV10": {"free_adsorbate": {"highest_filled": -5.08, "lowest_empty": -3.77}}}, "runs_below": "They are those on the slab with its adsorbate, and any that ran out of memory. The references' had like inputs, and are left out with their warnings. The first steps were stopped after six on purpose, which the DFT code can call a failure.", "run_times": ["relaxations with a learned potential, and not DFT (66 atoms): 20 s on one shared H100.", "search for poses with the learned potential PET-MAD-S 1.6.0 and D3 (66 atoms): 236 s on 16 vCPUs (AMD EPYC).", "r²SCAN+rVV10 first steps from several poses in the DFT code, 2 runs (66 atoms): 235 to 473 s each on 8 vCPUs (AMD EPYC).", "r²SCAN+rVV10 relaxation, 2 runs (66 atoms): 87 to 151 s each on 8 vCPUs (AMD EPYC).", "r²SCAN+rVV10 forces at displaced structures, for vibrations, in the DFT code (66 atoms): 919 s on 8 vCPUs (AMD EPYC).", "r²SCAN+rVV10 single point (66 atoms): 763 s on 16 vCPUs (AMD EPYC).", "r²SCAN+rVV10 single point (66 atoms): 224 s on 8 vCPUs (AMD EPYC).", "rev-vdW-DF2 relaxation (66 atoms): 67 s on 8 vCPUs (AMD EPYC).", "rev-vdW-DF2 single point (66 atoms): 68 s on 8 vCPUs (AMD EPYC).", "vdW-DF2 relaxation (66 atoms): 74 s on 8 vCPUs (AMD EPYC).", "vdW-DF2 single point (66 atoms): 103 s on 8 vCPUs (AMD EPYC).", "RPBE relaxation (66 atoms): 56 s on 8 vCPUs (AMD EPYC).", "RPBE single point (66 atoms): 102 s on 8 vCPUs (Intel Xeon)."]}